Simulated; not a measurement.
{"film": "amorphous InGaZnO₄ (cooled at 3 K/ps)", "defect": "one H in an oxygen vacancy", "method": "Plane-wave PAW DFT in VASP 6.6.1, with the potentials In_d, Ga_d_GW, Zn, O and H, at 450 eV, in a periodic amorphous cell of about 72 metal atoms, made self-consistent at the one k-point (¼, ¼, ¼). Each run begins with a rough one in PBEsol, which in a charged cell gives a BRMIX warning, as it starts from neutral atoms. Every run is a single point at a structure that r²SCAN relaxed in our DFT code, in a cell that a learned potential had quenched. A defect's structure is a minimum from a search about one site. It needn't be the lowest there, nor its charge the stable one. The cell has one defect for about 100 O, and a uniform background cancels any charge. Its O are matched to the perfect film's by the least movement, which also names any vacant site, and a distance from the defect is from the nearest of that site and its H. r²SCAN and LAK are meta-GGAs, and HSE06 is a screened hybrid. A hyperfine coupling, as ESR or ENDOR sees it, is between the cell's one unpaired electron and a nucleus, with the atoms at rest, scalar relativity and no spin–orbit coupling. It has an isotropic (Fermi contact) part and a dipolar one, and its principal values include both. The core's polarisation is included for O, and left out for the metals. The nuclear g-factors are 5.586 for ¹H, −0.758 for ¹⁷O, 1.231 for ¹¹⁵In, 1.344 for ⁶⁹Ga and 0.350 for ⁶⁷Zn, from PySCF's table. An atom's spin is that within its own sphere, so the atoms' spins add up to less than one, and H's small sphere holds only about 37% of a neutral H atom's. The spread is the share of the atoms over which the spin lies, by the participation ratio of their spins' sizes. The pattern's standard deviation is that in field of all the ESR lines together, resolved splittings included, from the couplings of all the cell's In, Ga and H, taken as those isotopes, over all directions, at a g of 2 and in a much greater field. It isn't one line's width, and where one nucleus gives most of it, ESR may see separate lines. In, Ga and Zn count as bonded to O within 2.65, 2.35 and 2.5 Å, and to H within 2.45, 2.2 and 2.25, and H to O within 1.3. Sites with no such form, which can be most of them, give no value. Two sites that lead to one form count once, and a quantity is over those that have it in all its methods.", "film's_making": "The film is modelled by 8 cubic, periodic and stoichiometric cells of 168 atoms, with no surface and no hydrogen of their own. A learned potential cooled each from a melt, at 3 K/ps from 1,900 to 700 K, at no pressure. r²SCAN relaxed the cells to zero pressure, though a cube keeps a shear stress of about 1 GPa, and aged them: it put a vacancy (neutral, and +2) or a proton at each O, or a hydride beside each metal atom, relaxed, undid that and relaxed again, and kept any form that was over 0.04 eV lower with no O–O or metal–metal bond. A wider search can still find lower ones. A sputtered or ALD film isn't made so, and its structure may differ.", "known_errors": "Such a form is almost never the stable one, and many sites have none. Of about 2,100, 99% lay over the mean of the two neighbouring charges in HSE06, and a neutral H atom by 1.7 to 3.2 eV. In eight small radicals in r²SCAN, each element's largest principal values were on average within 3% of those of PySCF with all electrons. In another, whose spin lies in a p orbital of O, r²SCAN's isotropic part there was 50% too large, and HSE06's 4%. At a Zn with spin in its d shell, the core's term that is left out can exceed the isotropic coupling. In six defects' cells in r²SCAN, four k-points moved the largest isotropic coupling by at most 3%, though in three the gap closed, so a larger cell, which wasn't tried, might not hold the electron so. LAK's and HSE06's values are at r²SCAN's structure, and would differ at their own. No second code has repeated a film.", "lab_check": "Against the largest principal values at ten nuclei, of interstitial Zn in ZnSe, H in CaF₂, muonium in MgO and the radicals ZnH, GaO and InO, HSE06's median miss was 5%, with eight within 30%, which passes our bars of 15% and three quarters. r²SCAN's was 5%, and LAK's 6%. But the only Ga and In among them, in GaO and InO, were 46 and 68% too small in HSE06, 30 and 44% in r²SCAN, and 10 and 12% in LAK. We found no measured coupling of a vacancy, or in a film.", "summary_of": "Hyperfine couplings", "density_g/cm³": 5.88, "cells": 8, "the standard deviation of the whole ESR pattern at charge 0 (with one electron trapped on metals), in mT": {"values": 13, "how_many_of_those_are_of_a_form_that": {"lies over another that a wider search found at its site": 3, "is shallow in r²SCAN, and may ionise in a larger cell": 10, "is a separate and much higher structure": 1, "relaxes to another structure in HSE06": 1}, "mean": {"r²SCAN": 212.5, "LAK": 213.0, "HSE06": 224.6}, "standard_deviation": {"r²SCAN": 182.6, "LAK": 196.4, "HSE06": 189.4}, "least": {"r²SCAN": 63.0, "LAK": 64.5, "HSE06": 65.9}, "most": {"r²SCAN": 744.8, "LAK": 797.1, "HSE06": 765.1}}, "¹H's isotropic coupling at an H that isn't a hydroxyl's at charge 0 (with one electron trapped on metals), in MHz": {"values": 13, "how_many_of_those_are_of_a_form_that": {"lies over another that a wider search found at its site": 3, "is shallow in r²SCAN, and may ionise in a larger cell": 10, "is a separate and much higher structure": 1, "relaxes to another structure in HSE06": 1}, "mean": {"r²SCAN": 80, "LAK": 75, "HSE06": 72}, "standard_deviation": {"r²SCAN": 62, "LAK": 59, "HSE06": 59}, "least": {"r²SCAN": 7, "LAK": 6, "HSE06": 5}, "most": {"r²SCAN": 195, "LAK": 187, "HSE06": 184}, "mean_by_the_atom's_neighbours,_or_for_a_hydroxyl's_H_by_its_O's": {"InGa (3 values)": {"r²SCAN": 58, "LAK": 52, "HSE06": 52}, "InZn (3 values)": {"r²SCAN": 103, "LAK": 100, "HSE06": 95}, "Zn2 (3 values)": {"r²SCAN": 91, "LAK": 88, "HSE06": 79}}}, "¹¹⁵In's isotropic coupling at the metal with the most spin at charge 0 (with one electron trapped on metals), in MHz": {"values": 6, "how_many_of_those_are_of_a_form_that": {"is shallow in r²SCAN, and may ionise in a larger cell": 5, "relaxes to another structure in HSE06": 1, "lies over another that a wider search found at its site": 1}, "mean": {"r²SCAN": 3018, "LAK": 3068, "HSE06": 3207}, "standard_deviation": {"r²SCAN": 2214, "LAK": 2445, "HSE06": 2250}, "least": {"r²SCAN": 1143, "LAK": 1059, "HSE06": 1239}, "most": {"r²SCAN": 7256, "LAK": 7766, "HSE06": 7454}}, "⁶⁹Ga's isotropic coupling at the metal with the most spin at charge 0 (with one electron trapped on metals), in MHz": {"values": 7, "how_many_of_those_are_of_a_form_that": {"lies over another that a wider search found at its site": 2, "is shallow in r²SCAN, and may ionise in a larger cell": 5, "is a separate and much higher structure": 1}, "mean": {"r²SCAN": 1847, "LAK": 1959, "HSE06": 1908}, "standard_deviation": {"r²SCAN": 913, "LAK": 1022, "HSE06": 1040}, "most": {"r²SCAN": 3831, "LAK": 4175, "HSE06": 4167}}}